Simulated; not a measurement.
{"material": "amorphous Al₄₀Hf₃₇Si₂₃ oxide", "family": "amorphous high-κ oxides", "design": {"base": "Al", "second": "Hf", "second_percent": 37, "third": "Si", "third_percent": 23, "fourth": null, "fourth_percent": 0, "nitrogen": 0}, "nominal_atomic_percent": {"Al": 14.29, "Hf": 13.21, "O": 64.29, "Si": 8.21}, "method": "One cell of this glass, which learned potentials quenched from the melt and DFT then relaxed. One cell's values scatter about the glass's. Springs kept the hot anions from pairing. So fast a quench leaves more disorder than a real glass has, and the composition may really crystallise or unmix. VASP then calculated the cells in r²SCAN+rVV10 at one k-point, without spin. A cell counts as relaxed if no force is over 0.15 eV/Å. A learned potential proposes how the ions follow a strain or a field, and directions in which it slides are pinned. That can leave one cell's modulus a fifth too high. The moduli are Voigt's averages, an upper bound. Neighbours are counted within 1.32 times the cation's usual distance to its three nearest anions, and their means are over the cations. The mean bond length averages each kind of bond's median. The formation energy is from the elements' crystals and molecules, whose runs had their own cutoff and k-meshes, with no correction. The electrons' responses are plain r²SCAN's. The spectrum is of independent electrons on a finer mesh, with the empty bands raised by HSE06's shift. Tauc's line is fitted where α is 30,000 to 200,000 per cm, and no gap is given where it ends well below the cells' lowest transitions. The index is at 633 nm, from ε∞ in a finite field, with that spectrum's dispersion.", "check_against_measurements": {"summary": "Against measurements on dense films and bulk glasses of oxides and oxynitrides, this method's mean error, and its root-mean-square error in a change, were: density 1% low and 5% (45 cases); Young's modulus 18% low and 21% (29 cases); index 1% high and 3% (34 cases); dielectric constant κ 3% low and 37% (76 cases); Tauc gap 13% low and 23% (31 cases, and 1 with no value). Over amorphous materials of all sorts, they were 1% high and 2% for 50 bond lengths, and 1% high and 13% for 53 coordination numbers. No formation energy or thermal conductivity was compared.", "properties": {"density": {"bar": "met", "least_change_taken_as_resolved": "12%"}, "Young's modulus": {"bar": "missed, with an error in a change of 21% (23% among films), against a bar of 11% and 64% for predicting no change", "least_change_taken_as_resolved": "26%"}, "refractive index": {"bar": "missed, with an error in a change of 4.1% among films, against a bar of 3.5% and 19% for predicting no change", "least_change_taken_as_resolved": "7%"}, "dielectric constant κ": {"bar": "missed, with an error in a change of 37% (45% among films), against a bar of 15% and 90% for predicting no change", "least_change_taken_as_resolved": "57%"}, "Tauc gap": {"bar": "missed, with an error in a change of 23%, against a bar of 9% and 39% for predicting no change", "least_change_taken_as_resolved": "26%"}, "mean bond length": {"bar": "missed, with an error in a change of 2.7% among films, against a bar of 2% and 22% for predicting no change", "least_change_taken_as_resolved": "4%"}, "mean coordination number": {"bar": "missed, with an error in a change of 13% (15% among films), against a bar of 10% and 69% for predicting no change", "least_change_taken_as_resolved": "17%"}}}, "atoms_in_the_cell": {"Al": 14, "Hf": 13, "O": 63, "Si": 8}, "density_g_per_cm3": 5.598, "youngs_modulus_gpa": 122.237, "mean_coordination": 5.0, "mean_bond_length_angstrom": 1.916, "formation_energy_ev_per_atom": -3.323, "static_dielectric_constant": 10.233, "refractive_index": 1.811, "tauc_gap_ev": 5.808, "bulk_modulus_gpa": 103.125, "shear_modulus_gpa": 46.926, "electronic_dielectric_constant": 3.213, "hse06_gap_between_levels_at_gamma_ev": 5.536, "failures": [], "structure_from_the_learned_potential": {"cubic_cell_side_angstrom": 10.54, "positions_angstrom": {"Al": [[2.68, 6.361, 1.986], [5.316, 3.89, 9.17], [0.602, 7.889, 6.473], [4.289, 9.744, 2.978], [2.937, 1.738, 9.346], [0.097, 1.36, 6.163], [2.497, 4.104, 0.125], [1.37, 0.053, 3.873], [9.689, 3.913, 5.176], [2.758, 7.971, 4.904], [8.992, 7.152, 8.643], [7.39, 0.247, 2.018], [1.89, 5.42, 4.397], [8.806, 7.99, 1.284]], "Hf": [[4.115, 5.44, 6.815], [8.838, 8.655, 4.282], [7.63, 1.263, 9.616], [3.574, 9.689, 7.564], [8.127, 4.824, 10.327], [2.498, 2.954, 6.069], [5.535, 6.845, 4.274], [4.496, 7.396, 9.711], [5.519, 1.648, 6.928], [0.617, 4.38, 8.387], [0.058, 0.089, 0.433], [1.29, 7.618, 9.927], [6.913, 8.994, 6.96]], "O": [[1.551, 5.56, 10.046], [3.03, 1.256, 7.577], [1.56, 3.057, 9.446], [8.764, 8.967, 8.396], [4.454, 3.465, 7.285], [7.892, 9.109, 2.319], [9.29, 7.078, 2.755], [3.86, 10.114, 1.355], [4.152, 7.265, 5.807], [3.079, 1.51, 2.896], [0.277, 7.271, 8.151], [5.09, 10.209, 6.392], [0.785, 0.827, 2.299], [3.364, 4.6, 5.073], [5.267, 8.377, 8.069], [7.957, 10.291, 5.299], [4.191, 2.076, 5.111], [6.075, 5.44, 6.05], [2.877, 7.515, 0.695], [9.523, 7.84, 5.896], [0.53, 2.761, 7.114], [6.954, 7.96, 5.159], [5.631, 8.701, 0.098], [7.611, 6.934, 7.55], [4.531, 5.588, 8.883], [10.507, 9.609, 4.037], [6.056, 2.295, 8.83], [5.933, 5.578, 2.769], [3.724, 5.077, 1.301], [9.664, 0.838, 9.128], [2.103, 8.949, 6.383], [5.085, 3.124, 2.625], [6.083, 4.439, 0.394], [6.821, 2.156, 5.585], [2.886, 8.085, 8.786], [5.198, 8.33, 3.152], [9.335, 2.104, 5.234], [8.692, 4.68, 6.398], [10.385, 10.332, 6.805], [7.091, 0.327, 7.839], [7.902, 1.387, 3.201], [5.414, 0.545, 3.323], [9.429, 5.357, 8.884], [2.192, 4.847, 7.311], [8.453, 2.949, 10.093], [1.501, 1.298, 5.127], [3.203, 6.682, 3.59], [9.539, 5.046, 1.147], [3.894, 3.11, 10.041], [0.776, 9.624, 9.209], [8.705, 0.447, 0.788], [9.279, 4.651, 3.694], [6.249, 0.609, 0.596], [4.166, 0.158, 9.416], [1.087, 5.749, 2.698], [1.413, 6.839, 5.319], [6.901, 4.68, 8.466], [1.991, 1.041, 0.237], [0.937, 4.035, 4.989], [10.465, 8.606, 0.76], [2.772, 9.466, 3.869], [1.793, 3.336, 1.551], [8.326, 7.109, 10.374]], "Si": [[9.993, 10.03, 8.297], [9.943, 5.562, 2.594], [7.382, 5.366, 7.049], [4.959, 10.175, 0.226], [7.931, 1.308, 4.784], [5.236, 4.516, 1.806], [2.001, 1.787, 1.722], [4.553, 1.902, 3.54]]}}, "structure_relaxed_by_dft": {"cubic_cell_side_angstrom": 10.525, "positions_angstrom": {"Al": [[2.681, 6.358, 1.987], [5.303, 3.88, 9.149], [0.58, 7.882, 6.454], [4.278, 9.72, 2.969], [2.938, 1.736, 9.331], [0.104, 1.348, 6.155], [2.496, 4.102, 0.113], [1.367, 0.051, 3.869], [9.687, 3.899, 5.173], [2.742, 7.96, 4.899], [8.973, 7.144, 8.637], [7.361, 0.255, 2.02], [1.895, 5.41, 4.394], [8.776, 7.985, 1.276]], "Hf": [[4.103, 5.444, 6.824], [8.813, 8.631, 4.263], [7.627, 1.262, 9.605], [3.575, 9.66, 7.547], [8.11, 4.811, 10.308], [2.504, 2.944, 6.066], [5.513, 6.83, 4.272], [4.507, 7.396, 9.71], [5.518, 1.64, 6.929], [0.606, 4.369, 8.369], [0.053, 0.088, 0.434], [1.297, 7.608, 9.913], [6.918, 8.98, 6.945]], "O": [[1.546, 5.551, 10.023], [3.034, 1.258, 7.561], [1.577, 3.054, 9.415], [8.757, 8.956, 8.4], [4.465, 3.468, 7.294], [7.864, 9.1, 2.322], [9.273, 7.071, 2.745], [3.839, 10.11, 1.353], [4.137, 7.27, 5.814], [3.067, 1.516, 2.901], [0.277, 7.278, 8.141], [5.095, 10.193, 6.381], [0.778, 0.827, 2.298], [3.372, 4.599, 5.078], [5.271, 8.361, 8.068], [7.947, 10.278, 5.288], [4.196, 2.076, 5.11], [6.059, 5.435, 6.034], [2.872, 7.515, 0.699], [9.48, 7.826, 5.895], [0.519, 2.751, 7.106], [6.936, 7.951, 5.139], [5.633, 8.705, 0.117], [7.598, 6.926, 7.534], [4.518, 5.582, 8.89], [10.491, 9.591, 4.036], [6.054, 2.287, 8.826], [5.927, 5.568, 2.768], [3.72, 5.073, 1.299], [9.659, 0.836, 9.12], [2.089, 8.932, 6.372], [5.085, 3.112, 2.612], [6.081, 4.427, 0.389], [6.82, 2.162, 5.584], [2.892, 8.07, 8.773], [5.18, 8.305, 3.13], [9.334, 2.095, 5.224], [8.68, 4.659, 6.391], [10.371, 10.307, 6.795], [7.091, 0.325, 7.83], [7.888, 1.402, 3.191], [5.408, 0.536, 3.312], [9.414, 5.36, 8.867], [2.185, 4.843, 7.303], [8.478, 2.947, 10.045], [1.509, 1.289, 5.123], [3.205, 6.663, 3.598], [9.534, 5.032, 1.137], [3.898, 3.1, 10.039], [0.796, 9.618, 9.202], [8.681, 0.436, 0.788], [9.28, 4.649, 3.697], [6.229, 0.632, 0.603], [4.164, 0.156, 9.393], [1.088, 5.75, 2.695], [1.389, 6.831, 5.301], [6.885, 4.674, 8.454], [1.988, 1.041, 0.234], [0.948, 4.023, 4.984], [10.436, 8.591, 0.755], [2.764, 9.447, 3.863], [1.782, 3.341, 1.544], [8.285, 7.098, 10.36]], "Si": [[9.991, 10.013, 8.292], [9.934, 5.553, 2.584], [7.367, 5.357, 7.032], [4.948, 10.176, 0.23], [7.925, 1.312, 4.777], [5.23, 4.508, 1.799], [1.992, 1.791, 1.72], [4.548, 1.898, 3.536]]}}, "run_times": ["melt and quench on the learned potential PET-MAD-S 1.6 (with VASP's single points, to correct its pressure), 6 runs (98 atoms): 4,872 to 12,192 s each on 4 vCPUs (AMD EPYC).", "r²SCAN+rVV10 relaxation in VASP, 6 runs (98 atoms): 278 to 568 s each on 16 vCPUs (AMD EPYC, Intel Xeon).", "r²SCAN response to a field in VASP, 4 runs (98 atoms): 1,222 to 1,753 s each on 16 vCPUs (AMD EPYC).", "r²SCAN+rVV10 force constants in VASP, 4 runs (98 atoms): 407 to 749 s each on 16 vCPUs (AMD EPYC, Intel Xeon).", "r²SCAN+rVV10 elastic constants in VASP, 6 runs (98 atoms): 652 to 1,143 s each on 16 vCPUs (AMD EPYC, Intel Xeon).", "HSE06 levels in VASP, 4 runs (98 atoms): 112 to 198 s each on 16 vCPUs (AMD EPYC, Intel Xeon).", "r²SCAN optical spectrum in VASP, 4 runs (98 atoms): 483 to 687 s each on 16 vCPUs (AMD EPYC)."]}